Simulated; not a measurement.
{"formula": "LiYS2", "space_group": "R-3m", "property": "large polarons", "method": {"name": "r²SCAN, by Fröhlich's model and Feynman's solution of it, from the band masses, the Born charges and the vibrations at Γ", "program": "dft", "known_error": "In our tests on six simple semiconductors and halides, the electrons' coupling lay within 20% of the value that follows from measurements in five (listed by Devreese, arXiv:cond-mat/0004497) and was half of it in CuCl (whose measured phonon we took from memory), and holes, edges of d or f bands and compounds of Pb, Bi or Po weren't tested."}, "notes": ["Masses are in electron masses, at the polar phonons' energy from each band edge, and α is the Fröhlich coupling. The model leaves out short-range forces, which can trap a carrier whatever its α.", "Here k is in the reciprocal vectors of the cell that is given.", "The remaining notes are on the crystal's structure and ground state.", "The gap in r²SCAN is typically 20 to 30% too narrow, by our tests."], "structure": {"cell": {"a": 3.909, "c": 18.524}, "sites": [["Li", "3a", 0, 0, 0], ["Y", "3b", 0, 0, 0.5], ["S", "6c", 0, 0, 0.2499]], "relaxed_in": "r²SCAN", "starting_structure": "a calculated one from the Materials Project"}, "values": {"electron_frohlich_coupling": 1.74, "electron_polaron_binding_meV": 78, "electron_polaron_mass_m_e": 0.7, "hole_frohlich_coupling": 2.56, "hole_polaron_binding_meV": 117, "hole_polaron_mass_m_e": 2.0, "mean_longitudinal_polar_phonon_meV": 44}, "ground_state": {"method": "r²SCAN", "program": "dft", "energy_above_hull_meV_per_atom": 0, "magnetic_order": "none"}, "notes_on_the_results": {"notes": ["ε∞ is 5.30 and ε₀ is 18.4, and 1/ε∞ − 1/ε₀, as a mean over directions, is 0.135. The longitudinal polar modes that screen most lie at about 45 meV.", "Electrons, at the zone-boundary point k = (0, 0.5, 1): the conductivity mass is 0.48, and α uses ⟨√m⟩² = 0.54. Summed over the polar modes, α is 1.74, and with a mean phonon of 44 meV the length √(ħ/2mω) is 12.7 Å. The polaron is bound by 78.3 meV, and its mass is 0.70. With the band's anisotropy, the coupling is taken to add to the polaron's mass as α = 1.97 would in a round band. By direction and band, the masses run from about 0.32 to 1.6 or more, so one mass stands for them only roughly.", "Holes, at a point near k = (0.06, 0.04, 0): the conductivity mass is 0.95, and α uses ⟨√m⟩² = 1.2. Summed over the polar modes, α is 2.56, and with a mean phonon of 44 meV the length √(ħ/2mω) is 8.5 Å. The polaron is bound by 117 meV, and its mass is 2.0. With the band's anisotropy, the coupling is taken to add to the polaron's mass as α = 3.41 would in a round band. By direction and band, the masses run from about 0.42 to 3.5 or more, so one mass stands for them only roughly."]}, "run_times": {"this_property": ["r²SCAN DFPT Γ-point phonons, permittivity and Born charges with their ground state (4 atoms, 108 k-points, further k-points of its own for the field's response): 18 s on 4 vCPUs (AMD EPYC).", "r²SCAN single point with band energies, 3 runs (4 atoms, 108 k-points): from 4 s (bands at 1 k-point) to 7 s (bands at 393 k-points) on 4 vCPUs, summing to 16 s.", "Together these used 2.3 vCPU-minutes."]}}